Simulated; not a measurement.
{"material": "amorphous Ge₀.₉Al₀.₁O₁.₉₅ on GaN", "family": "amorphous insulators on GaN and silicon carbide", "design": {"channel": "GaN", "host": "Ge", "guest": "Al", "share": 0.1, "nitrogen": 0}, "what": "one periodic stack of amorphous Ge₀.₉Al₀.₁O₁.₉₅ and GaN(0001), with two interfaces", "formula": "Al4Ga120Ge36H18N120O87", "method": "Quenched from the melt with the learned potential PET-MAD, and partly relaxed in r²SCAN with the channel's inner planes held. The barriers use this stack's line-up, HSE06 edges for the channel, and dielectric-dependent PBE0 edges for the vibrating glass. The channel is two mirrored halves, whose backs are capped with hydrogen and face each other across a gap.", "check_against_measurements": {"summary": "Barriers for holes were compared with 18 photoemission values from three groups, mostly of simple oxides on GaN. A change of insulator within one group's values was 0.63 eV off, against 1.03 eV for predicting no change, but among the metal oxides alone it was hardly better than predicting no change. Barriers for electrons failed the same check (1.6 eV off, no better than no change), and oxynitrides, the interface's own dipole and the other properties are unchecked.", "properties": {"barrier for holes": {"bar": "missed, with an error in a change of 0.63 eV, where 0.5 was allowed and predicting no change gives 1.03", "least_change_taken_as_resolved": "0.65 eV"}}, "failed": {"barrier for electrons": "an error in a change of 1.63 eV, against a bar of 0.50 and 1.60 for predicting no change"}}, "known_limit": "Against 12 measured cases on GaN and SiC, ten of this method's conduction edges were within about 0.8 eV, as often high as low. MgO's was about 3 eV too low, and that of an oxide of Al and Ti 1.5 eV too high. So a change in the barrier for electrons between insulators was no better than predicting none.", "caveats": ["By our own rule, a cell is partly crystallised if its cations' strongest Bragg peak is over half a perfect crystal's. Glassy ones have 0.15 to 0.4 of it, and some lie between.", "The hybrid's gaps of these glasses can miss those of real films by about 2 eV either way. Silica's is 9.9 eV against a measured 8.9 (Afanas'ev and Stesmans, 2000), and MgO's barriers on GaN are 2.3 eV for holes and 0.1 for electrons, against a measured 1.2 and 2.8 (Supardan and colleagues, 2019)."], "quench_ps": 13.8, "partly_crystallised": false, "strongest_bragg_peak_of_the_cations": 0.192, "barriers_ev": {"electrons": 1.633, "holes": 1.965}, "r2scan_gap_at_one_k_point_ev": 2.154, "largest_force_left_ev_angstrom": 0.281, "structure_from_learned_potential": {"lattice_angstrom": [[9.567, 5.524, 0.0], [-9.567, 5.524, 0.0], [0.0, 0.0, 47.606]], "sites_fractional": [["Ga", 0.0071, 0.5084, 0.5928], ["Ga", 0.1708, 0.8425, 0.5895], ["Ga", 0.9984, 0.0009, 0.5902], ["Ga", 0.1514, 0.3329, 0.5906], ["Ga", 0.3312, 0.6652, 0.5881], ["Ga", 0.3333, 0.1741, 0.5893], ["Ga", 0.5072, 0.5057, 0.59], ["Ga", 0.6728, 0.8346, 0.5897], ["Ga", 0.5028, 0.003, 0.5819], ["Ga", 0.6653, 0.3341, 0.59], ["Ga", 0.8518, 0.6754, 0.59], ["Ga", 0.8327, 0.1691, 0.5906], ["N", 0.1712, 0.6755, 0.5762], ["N", 0.3395, 0.0093, 0.5756], ["N", 0.1671, 0.1657, 0.5752], ["N", 0.3343, 0.4981, 0.5772], ["N", 0.5023, 0.8339, 0.5758], ["N", 0.5002, 0.3365, 0.5757], ["N", 0.6768, 0.6704, 0.5768], ["N", 0.8335, 0.0038, 0.5766], ["N", 0.6674, 0.1698, 0.5752], ["N", 0.8321, 0.4985, 0.5766], ["N", 0.0071, 0.8371, 0.5739], ["N", 0.9904, 0.3344, 0.5751], ["Ga", 0.1659, 0.6672, 0.5353], ["Ga", 0.3319, 0.0012, 0.5341], ["Ga", 0.1664, 0.1662, 0.535], ["Ga", 0.333, 0.4982, 0.5356], ["Ga", 0.5004, 0.8318, 0.5341], ["Ga", 0.5, 0.3336, 0.535], ["Ga", 0.6688, 0.6667, 0.5354], ["Ga", 0.8342, 0.0013, 0.5354], ["Ga", 0.6693, 0.1695, 0.5342], ["Ga", 0.8338, 0.5, 0.5357], ["Ga", 0.0002, 0.8335, 0.5343], ["Ga", 0.9989, 0.3339, 0.5352], ["N", 0.0, 0.5, 0.5214], ["N", 0.1667, 0.8333, 0.5214], ["N", 0.0, 0.0, 0.5214], ["N", 0.1667, 0.3333, 0.5214], ["N", 0.3333, 0.6667, 0.5214], ["N", 0.3333, 0.1667, 0.5214], ["N", 0.5, 0.5, 0.5214], ["N", 0.6667, 0.8333, 0.5214], ["N", 0.5, 0.0, 0.5214], ["N", 0.6667, 0.3333, 0.5214], ["N", 0.8333, 0.6667, 0.5214], ["N", 0.8333, 0.1667, 0.5214], ["Ga", 0.0, 0.5, 0.4803], ["Ga", 0.1667, 0.8333, 0.4803], ["Ga", 0.0, 0.0, 0.4803], ["Ga", 0.1667, 0.3333, 0.4803], ["Ga", 0.3333, 0.6667, 0.4803], ["Ga", 0.3333, 0.1667, 0.4803], ["Ga", 0.5, 0.5, 0.4803], ["Ga", 0.6667, 0.8333, 0.4803], ["Ga", 0.5, 0.0, 0.4803], ["Ga", 0.6667, 0.3333, 0.4803], ["Ga", 0.8333, 0.6667, 0.4803], ["Ga", 0.8333, 0.1667, 0.4803], ["N", 0.1667, 0.6667, 0.4668], ["N", 0.3333, 1.0, 0.4668], ["N", 0.1667, 0.1667, 0.4668], ["N", 0.3333, 0.5, 0.4668], ["N", 0.5, 0.8333, 0.4668], ["N", 0.5, 0.3333, 0.4668], ["N", 0.6667, 0.6667, 0.4668], ["N", 0.8333, 1.0, 0.4668], ["N", 0.6667, 0.1667, 0.4668], ["N", 0.8333, 0.5, 0.4668], ["N", 0.0, 0.8333, 0.4668], ["N", 1.0, 0.3333, 0.4668], ["Ga", 0.1667, 0.6667, 0.4257], ["Ga", 0.3333, 1.0, 0.4257], ["Ga", 0.1667, 0.1667, 0.4257], ["Ga", 0.3333, 0.5, 0.4257], ["Ga", 0.5, 0.8333, 0.4257], ["Ga", 0.5, 0.3333, 0.4257], ["Ga", 0.6667, 0.6667, 0.4257], ["Ga", 0.8333, 1.0, 0.4257], ["Ga", 0.6667, 0.1667, 0.4257], ["Ga", 0.8333, 0.5, 0.4257], ["Ga", 0.0, 0.8333, 0.4257], ["Ga", 1.0, 0.3333, 0.4257], ["N", 0.0, 0.5, 0.4123], ["N", 0.1667, 0.8333, 0.4123], ["N", 0.0, 0.0, 0.4123], ["N", 0.1667, 0.3333, 0.4123], ["N", 0.3333, 0.6667, 0.4123], ["N", 0.3333, 0.1667, 0.4123], ["N", 0.5, 0.5, 0.4123], ["N", 0.6667, 0.8333, 0.4123], ["N", 0.5, 0.0, 0.4123], ["N", 0.6667, 0.3333, 0.4123], ["N", 0.8333, 0.6667, 0.4123], ["N", 0.8333, 0.1667, 0.4123], ["Ga", 0.0, 0.5, 0.3711], ["Ga", 0.1667, 0.8333, 0.3711], ["Ga", 0.0, 0.0, 0.3711], ["Ga", 0.1667, 0.3333, 0.3711], ["Ga", 0.3333, 0.6667, 0.3711], ["Ga", 0.3333, 0.1667, 0.3711], ["Ga", 0.5, 0.5, 0.3711], ["Ga", 0.6667, 0.8333, 0.3711], ["Ga", 0.5, 0.0, 0.3711], ["Ga", 0.6667, 0.3333, 0.3711], ["Ga", 0.8333, 0.6667, 0.3711], ["Ga", 0.8333, 0.1667, 0.3711], ["N", 0.1667, 0.6667, 0.3577], ["N", 0.3333, 1.0, 0.3577], ["N", 0.1667, 0.1667, 0.3577], ["N", 0.3333, 0.5, 0.3577], ["N", 0.5, 0.8333, 0.3577], ["N", 0.5, 0.3333, 0.3577], ["N", 0.6667, 0.6667, 0.3577], ["N", 0.8333, 1.0, 0.3577], ["N", 0.6667, 0.1667, 0.3577], ["N", 0.8333, 0.5, 0.3577], ["N", 0.0, 0.8333, 0.3577], ["N", 1.0, 0.3333, 0.3577], ["H", 0.3333, 1.0, 0.3363], ["H", 0.1667, 0.1667, 0.3363], ["H", 0.3333, 0.5, 0.3363], ["H", 0.5, 0.8333, 0.3363], ["H", 0.6667, 0.6667, 0.3363], ["H", 0.6667, 0.1667, 0.3363], ["H", 0.8333, 0.5, 0.3363], ["H", 0.0, 0.8333, 0.3363], ["H", 1.0, 0.3333, 0.3363], ["Ga", 0.9971, 0.4977, 0.0004], ["Ga", 0.1673, 0.8381, 0.9987], ["Ga", 0.9962, 0.0014, 0.0009], ["Ga", 0.1748, 0.3358, 0.999], ["Ga", 0.3344, 0.6729, 0.9979], ["Ga", 0.3352, 0.1816, 0.0019], ["Ga", 0.4943, 0.4964, 0.9993], ["Ga", 0.6616, 0.8296, 0.0004], ["Ga", 0.4995, 0.005, 0.0012], ["Ga", 0.6681, 0.3371, 0.003], ["Ga", 0.8352, 0.6684, 0.9997], ["Ga", 0.8323, 0.1661, 0.0027], ["N", 0.1659, 0.6686, 0.0121], ["N", 0.3342, 0.009, 0.0128], ["N", 0.1604, 0.165, 0.0147], ["N", 0.3339, 0.5087, 0.0133], ["N", 0.4994, 0.8375, 0.0132], ["N", 0.5057, 0.3404, 0.0158], ["N", 0.6657, 0.6658, 0.0127], ["N", 0.8263, 0.9959, 0.0143], ["N", 0.6668, 0.1674, 0.0147], ["N", 0.8353, 0.5034, 0.0143], ["N", 0.0022, 0.8372, 0.0131], ["N", 0.0023, 0.331, 0.0133], ["Ga", 0.1672, 0.667, 0.0537], ["Ga", 0.3331, 0.0013, 0.0543], ["Ga", 0.1655, 0.1667, 0.055], ["Ga", 0.3336, 0.5013, 0.054], ["Ga", 0.4998, 0.8332, 0.0544], ["Ga", 0.5007, 0.3347, 0.0556], ["Ga", 0.6665, 0.6659, 0.054], ["Ga", 0.8325, 0.9989, 0.055], ["Ga", 0.6664, 0.1665, 0.0554], ["Ga", 0.834, 0.501, 0.0548], ["Ga", 0.0006, 0.8339, 0.0541], ["Ga", 0.0014, 0.3333, 0.0544], ["N", 0.0, 0.5, 0.068], ["N", 0.1667, 0.8333, 0.068], ["N", 0.0, 0.0, 0.068], ["N", 0.1667, 0.3333, 0.068], ["N", 0.3333, 0.6667, 0.068], ["N", 0.3333, 0.1667, 0.068], ["N", 0.5, 0.5, 0.068], ["N", 0.6667, 0.8333, 0.068], ["N", 0.5, 0.0, 0.068], ["N", 0.6667, 0.3333, 0.068], ["N", 0.8333, 0.6667, 0.068], ["N", 0.8333, 0.1667, 0.068], ["Ga", 0.0, 0.5, 0.1091], ["Ga", 0.1667, 0.8333, 0.1091], ["Ga", 0.0, 0.0, 0.1091], ["Ga", 0.1667, 0.3333, 0.1091], ["Ga", 0.3333, 0.6667, 0.1091], ["Ga", 0.3333, 0.1667, 0.1091], ["Ga", 0.5, 0.5, 0.1091], ["Ga", 0.6667, 0.8333, 0.1091], ["Ga", 0.5, 0.0, 0.1091], ["Ga", 0.6667, 0.3333, 0.1091], ["Ga", 0.8333, 0.6667, 0.1091], ["Ga", 0.8333, 0.1667, 0.1091], ["N", 0.1667, 0.6667, 0.1226], ["N", 0.3333, 1.0, 0.1226], ["N", 0.1667, 0.1667, 0.1226], ["N", 0.3333, 0.5, 0.1226], ["N", 0.5, 0.8333, 0.1226], ["N", 0.5, 0.3333, 0.1226], ["N", 0.6667, 0.6667, 0.1226], ["N", 0.8333, 1.0, 0.1226], ["N", 0.6667, 0.1667, 0.1226], ["N", 0.8333, 0.5, 0.1226], ["N", 0.0, 0.8333, 0.1226], ["N", 1.0, 0.3333, 0.1226], ["Ga", 0.1667, 0.6667, 0.1637], ["Ga", 0.3333, 1.0, 0.1637], ["Ga", 0.1667, 0.1667, 0.1637], ["Ga", 0.3333, 0.5, 0.1637], ["Ga", 0.5, 0.8333, 0.1637], ["Ga", 0.5, 0.3333, 0.1637], ["Ga", 0.6667, 0.6667, 0.1637], ["Ga", 0.8333, 1.0, 0.1637], ["Ga", 0.6667, 0.1667, 0.1637], ["Ga", 0.8333, 0.5, 0.1637], ["Ga", 0.0, 0.8333, 0.1637], ["Ga", 1.0, 0.3333, 0.1637], ["N", 0.0, 0.5, 0.1771], ["N", 0.1667, 0.8333, 0.1771], ["N", 0.0, 0.0, 0.1771], ["N", 0.1667, 0.3333, 0.1771], ["N", 0.3333, 0.6667, 0.1771], ["N", 0.3333, 0.1667, 0.1771], ["N", 0.5, 0.5, 0.1771], ["N", 0.6667, 0.8333, 0.1771], ["N", 0.5, 0.0, 0.1771], ["N", 0.6667, 0.3333, 0.1771], ["N", 0.8333, 0.6667, 0.1771], ["N", 0.8333, 0.1667, 0.1771], ["Ga", 0.0, 0.5, 0.2182], ["Ga", 0.1667, 0.8333, 0.2182], ["Ga", 0.0, 0.0, 0.2182], ["Ga", 0.1667, 0.3333, 0.2182], ["Ga", 0.3333, 0.6667, 0.2182], ["Ga", 0.3333, 0.1667, 0.2182], ["Ga", 0.5, 0.5, 0.2182], ["Ga", 0.6667, 0.8333, 0.2182], ["Ga", 0.5, 0.0, 0.2182], ["Ga", 0.6667, 0.3333, 0.2182], ["Ga", 0.8333, 0.6667, 0.2182], ["Ga", 0.8333, 0.1667, 0.2182], ["N", 0.1667, 0.6667, 0.2317], ["N", 0.3333, 1.0, 0.2317], ["N", 0.1667, 0.1667, 0.2317], ["N", 0.3333, 0.5, 0.2317], ["N", 0.5, 0.8333, 0.2317], ["N", 0.5, 0.3333, 0.2317], ["N", 0.6667, 0.6667, 0.2317], ["N", 0.8333, 1.0, 0.2317], ["N", 0.6667, 0.1667, 0.2317], ["N", 0.8333, 0.5, 0.2317], ["N", 0.0, 0.8333, 0.2317], ["N", 1.0, 0.3333, 0.2317], ["H", 0.3333, 1.0, 0.2531], ["H", 0.1667, 0.1667, 0.2531], ["H", 0.3333, 0.5, 0.2531], ["H", 0.5, 0.8333, 0.2531], ["H", 0.6667, 0.6667, 0.2531], ["H", 0.6667, 0.1667, 0.2531], ["H", 0.8333, 0.5, 0.2531], ["H", 0.0, 0.8333, 0.2531], ["H", 1.0, 0.3333, 0.2531], ["Ge", 0.0575, 0.4307, 0.9395], ["O", 0.0172, 0.7798, 0.6704], ["O", 0.1159, 0.0654, 0.6639], ["O", 0.3572, 0.3374, 0.86], ["O", 0.1483, 0.5736, 0.9179], ["O", 0.5537, 0.0584, 0.8729], ["Ge", 0.3256, 0.5159, 0.7869], ["Ge", 0.1376, 0.0945, 0.7204], ["O", 0.7023, 0.2295, 0.9149], ["Ge", 0.9994, 0.2335, 0.8862], ["Ge", 0.0639, 0.9095, 0.6449], ["O", 0.8481, 0.4512, 0.7926], ["O", 0.8236, 0.9848, 0.9116], ["O", 0.0702, 0.2013, 0.6207], ["O", 0.7333, 0.3499, 0.864], ["O", 0.7375, 0.2131, 0.6868], ["O", 0.481, 0.3001, 0.7422], ["Ge", 0.3722, 0.2628, 0.8904], ["Ge", 0.4281, 0.3129, 0.7767], ["O", 0.779, 0.1264, 0.9627], ["Ge", 0.655, 0.1778, 0.9485], ["O", 0.411, 0.9571, 0.7979], ["Ge", 0.938, 0.9437, 0.8916], ["Ge", 0.8088, 0.3367, 0.7643], ["Ge", 0.4442, 0.3501, 0.7099], ["O", 0.8073, 0.4132, 0.7321], ["O", 0.9781, 0.0387, 0.9638], ["Ge", 0.2311, 0.5391, 0.6488], ["O", 0.3831, 0.5419, 0.918], ["O", 0.6718, 0.8402, 0.9594], ["O", 0.9755, 0.9513, 0.7109], ["Al", 0.2804, 0.4311, 0.8494], ["O", 0.6137, 0.6278, 0.8579], ["O", 0.0268, 0.3898, 0.7089], ["O", 0.8705, 0.6862, 0.9627], ["Ge", 0.5214, 0.3647, 0.6433], ["O", 0.6582, 0.8257, 0.6279], ["Ge", 0.3367, 0.4016, 0.9443], ["O", 0.7646, 0.0228, 0.7257], ["O", 0.2756, 0.8586, 0.852], ["O", 0.6922, 0.7777, 0.6921], ["O", 0.499, 0.2516, 0.8016], ["O", 0.5363, 0.5154, 0.6287], ["O", 0.9771, 0.835, 0.9119], ["O", 0.0664, 0.118, 0.8853], ["O", 0.7966, 0.1888, 0.6273], ["O", 0.4238, 0.695, 0.7953], ["Ge", 0.0768, 0.3527, 0.7416], ["Ge", 0.1875, 0.2274, 0.647], ["Ge", 0.5571, 0.6891, 0.9323], ["O", 0.4988, 0.0154, 0.9594], ["O", 0.1535, 0.6152, 0.6684], ["O", 0.9691, 0.6165, 0.6216], ["Ge", 0.5575, 0.13, 0.7972], ["O", 0.5834, 0.8584, 0.8427], ["Al", 0.7778, 0.7183, 0.8418], ["O", 0.2763, 0.268, 0.9198], ["O", 0.2281, 0.4333, 0.816], ["O", 0.6461, 0.1831, 0.7649], ["O", 0.9533, 0.4491, 0.9636], ["O", 0.4666, 0.4844, 0.7821], ["O", 0.3423, 0.2369, 0.6304], ["O", 0.928, 0.8814, 0.6222], ["O", 0.4979, 0.5532, 0.9608], ["Ge", 0.2507, 0.8691, 0.8159], ["O", 0.4294, 0.6721, 0.6745], ["O", 0.1887, 0.0172, 0.747], ["Ge", 0.95, 0.6262, 0.8021], ["O", 0.2025, 0.8588, 0.9609], ["O", 0.7277, 0.7677, 0.8083], ["O", 0.8406, 0.5293, 0.9122], ["O", 0.361, 0.6114, 0.8644], ["Al", 0.7083, 0.1826, 0.8562], ["O", 0.6517, 0.9476, 0.7827], ["Ge", 0.5877, 0.8136, 0.8079], ["O", 0.3617, 0.6939, 0.6278], ["Ge", 0.8427, 0.8159, 0.7777], ["O", 0.5498, 0.7924, 0.9033], ["O", 0.1621, 0.9614, 0.8098], ["O", 0.1008, 0.2118, 0.7369], ["Ge", 0.8256, 0.0016, 0.9472], ["O", 0.1331, 0.6955, 0.805], ["O", 0.8554, 0.0529, 0.67], ["Ge", 0.3796, 0.9752, 0.8786], ["O", 0.9766, 0.272, 0.9214], ["O", 0.3146, 0.085, 0.8874], ["O", 0.8674, 0.4912, 0.6759], ["O", 0.6817, 0.1526, 0.8208], ["O", 0.637, 0.3039, 0.9656], ["O", 0.7224, 0.7803, 0.7513], ["Ge", 0.1422, 0.046, 0.7809], ["O", 0.5404, 0.3596, 0.9057], ["Ge", 0.8622, 0.3737, 0.7007], ["Ge", 0.3385, 0.8541, 0.9443], ["O", 0.5612, 0.9655, 0.6601], ["O", 0.2477, 0.3959, 0.6623], ["O", 0.2483, 0.2256, 0.785], ["O", 0.9632, 0.9935, 0.7815], ["O", 0.4547, 0.5105, 0.7175], ["O", 0.149, 0.3959, 0.876], ["O", 0.8609, 0.8714, 0.8606], ["O", 0.5436, 0.3705, 0.6799], ["Ge", 0.0049, 0.6252, 0.6579], ["O", 0.1301, 0.4702, 0.6183], ["O", 0.2019, 0.9204, 0.625], ["O", 0.3396, 0.8611, 0.9082], ["O", 0.6887, 0.666, 0.9177], ["O", 0.8602, 0.1792, 0.8649], ["O", 0.9244, 0.7194, 0.7744], ["Ge", 0.8257, 0.951, 0.6996], ["O", 0.3363, 0.3088, 0.9753], ["O", 0.2273, 0.4939, 0.7563], ["O", 0.8815, 0.6511, 0.8325], ["O", 0.4934, 0.7778, 0.7312], ["O", 0.6234, 0.306, 0.6279], ["O", 0.9404, 0.2936, 0.7655], ["Al", 0.2598, 0.5558, 0.8955], ["Ge", 0.5457, 0.7305, 0.8689], ["Ge", 0.7023, 0.3767, 0.8976], ["O", 0.3715, 0.7273, 0.9594], ["Ge", 0.5212, 0.6791, 0.7055], ["O", 0.1847, 0.4063, 0.9605], ["Ge", 0.6504, 0.8929, 0.7483], ["Ge", 0.8464, 0.6764, 0.9271], ["O", 0.2829, 0.2076, 0.6996], ["Ge", 0.7383, 0.1092, 0.6591], ["Ge", 0.5203, 0.7998, 0.6478]]}, "structure_after_r2scan": {"lattice_angstrom": [[9.567, 5.524, 0.0], [-9.567, 5.524, 0.0], [0.0, 0.0, 47.606]], "sites_fractional": [["Ga", 0.0006, 0.5007, 0.5907], ["Ga", 0.1694, 0.8357, 0.5876], ["Ga", 0.0056, 0.0108, 0.5883], ["Ga", 0.1684, 0.336, 0.5892], ["Ga", 0.3317, 0.6668, 0.5892], ["Ga", 0.3351, 0.1686, 0.5881], ["Ga", 0.5033, 0.5007, 0.5902], ["Ga", 0.6672, 0.8291, 0.5894], ["Ga", 0.5064, 0.004, 0.5833], ["Ga", 0.6671, 0.3353, 0.5897], ["Ga", 0.843, 0.6773, 0.5916], ["Ga", 0.8293, 0.1603, 0.5921], ["N", 0.1661, 0.6664, 0.5756], ["N", 0.3394, 0.0046, 0.5753], ["N", 0.175, 0.1744, 0.5743], ["N", 0.3398, 0.5051, 0.5756], ["N", 0.5027, 0.8351, 0.5754], ["N", 0.5006, 0.334, 0.5754], ["N", 0.6713, 0.665, 0.5764], ["N", 0.8319, 0.9983, 0.5764], ["N", 0.6718, 0.1718, 0.5753], ["N", 0.834, 0.5043, 0.5771], ["N", 0.0051, 0.8428, 0.5751], ["N", 0.9954, 0.3296, 0.5774], ["Ga", 0.1662, 0.6658, 0.5349], ["Ga", 0.3332, 0.0009, 0.534], ["Ga", 0.1678, 0.168, 0.5341], ["Ga", 0.3349, 0.5006, 0.5351], ["Ga", 0.5003, 0.8321, 0.5343], ["Ga", 0.5002, 0.334, 0.5349], ["Ga", 0.6676, 0.6657, 0.5355], ["Ga", 0.8329, 0.9999, 0.5353], ["Ga", 0.6692, 0.1693, 0.5344], ["Ga", 0.8335, 0.5014, 0.5359], ["Ga", 0.9994, 0.8342, 0.5347], ["Ga", 0.9988, 0.3326, 0.5358], ["N", 0.0, 0.5, 0.5214], ["N", 0.1667, 0.8333, 0.5214], ["N", 0.0, 0.0, 0.5214], ["N", 0.1667, 0.3333, 0.5214], ["N", 0.3333, 0.6667, 0.5214], ["N", 0.3333, 0.1667, 0.5214], ["N", 0.5, 0.5, 0.5214], ["N", 0.6667, 0.8333, 0.5214], ["N", 0.5, 0.0, 0.5214], ["N", 0.6667, 0.3333, 0.5214], ["N", 0.8333, 0.6667, 0.5214], ["N", 0.8333, 0.1667, 0.5214], ["Ga", 0.0, 0.5, 0.4803], ["Ga", 0.1667, 0.8333, 0.4803], ["Ga", 0.0, 0.0, 0.4803], ["Ga", 0.1667, 0.3333, 0.4803], ["Ga", 0.3333, 0.6667, 0.4803], ["Ga", 0.3333, 0.1667, 0.4803], ["Ga", 0.5, 0.5, 0.4803], ["Ga", 0.6667, 0.8333, 0.4803], ["Ga", 0.5, 0.0, 0.4803], ["Ga", 0.6667, 0.3333, 0.4803], ["Ga", 0.8333, 0.6667, 0.4803], ["Ga", 0.8333, 0.1667, 0.4803], ["N", 0.1667, 0.6667, 0.4668], ["N", 0.3333, 1.0, 0.4668], ["N", 0.1667, 0.1667, 0.4668], ["N", 0.3333, 0.5, 0.4668], ["N", 0.5, 0.8333, 0.4668], ["N", 0.5, 0.3333, 0.4668], ["N", 0.6667, 0.6667, 0.4668], ["N", 0.8333, 1.0, 0.4668], ["N", 0.6667, 0.1667, 0.4668], ["N", 0.8333, 0.5, 0.4668], ["N", 0.0, 0.8333, 0.4668], ["N", 1.0, 0.3333, 0.4668], ["Ga", 0.1667, 0.6667, 0.4257], ["Ga", 0.3333, 1.0, 0.4257], ["Ga", 0.1667, 0.1667, 0.4257], ["Ga", 0.3333, 0.5, 0.4257], ["Ga", 0.5, 0.8333, 0.4257], ["Ga", 0.5, 0.3333, 0.4257], ["Ga", 0.6667, 0.6667, 0.4257], ["Ga", 0.8333, 1.0, 0.4257], ["Ga", 0.6667, 0.1667, 0.4257], ["Ga", 0.8333, 0.5, 0.4257], ["Ga", 0.0, 0.8333, 0.4257], ["Ga", 1.0, 0.3333, 0.4257], ["N", 0.0, 0.5, 0.4123], ["N", 0.1667, 0.8333, 0.4123], ["N", 0.0, 0.0, 0.4123], ["N", 0.1667, 0.3333, 0.4123], ["N", 0.3333, 0.6667, 0.4123], ["N", 0.3333, 0.1667, 0.4123], ["N", 0.5, 0.5, 0.4123], ["N", 0.6667, 0.8333, 0.4123], ["N", 0.5, 0.0, 0.4123], ["N", 0.6667, 0.3333, 0.4123], ["N", 0.8333, 0.6667, 0.4123], ["N", 0.8333, 0.1667, 0.4123], ["Ga", 0.0, 0.5, 0.3711], ["Ga", 0.1667, 0.8333, 0.3711], ["Ga", 0.0, 0.0, 0.3711], ["Ga", 0.1667, 0.3333, 0.3711], ["Ga", 0.3333, 0.6667, 0.3711], ["Ga", 0.3333, 0.1667, 0.3711], ["Ga", 0.5, 0.5, 0.3711], ["Ga", 0.6667, 0.8333, 0.3711], ["Ga", 0.5, 0.0, 0.3711], ["Ga", 0.6667, 0.3333, 0.3711], ["Ga", 0.8333, 0.6667, 0.3711], ["Ga", 0.8333, 0.1667, 0.3711], ["N", 0.1667, 0.6667, 0.3577], ["N", 0.3333, 1.0, 0.3577], ["N", 0.1667, 0.1667, 0.3577], ["N", 0.3333, 0.5, 0.3577], ["N", 0.5, 0.8333, 0.3577], ["N", 0.5, 0.3333, 0.3577], ["N", 0.6667, 0.6667, 0.3577], ["N", 0.8333, 1.0, 0.3577], ["N", 0.6667, 0.1667, 0.3577], ["N", 0.8333, 0.5, 0.3577], ["N", 0.0, 0.8333, 0.3577], ["N", 1.0, 0.3333, 0.3577], ["H", 0.3333, 1.0, 0.3363], ["H", 0.1667, 0.1667, 0.3363], ["H", 0.3333, 0.5, 0.3363], ["H", 0.5, 0.8333, 0.3363], ["H", 0.6667, 0.6667, 0.3363], ["H", 0.6667, 0.1667, 0.3363], ["H", 0.8333, 0.5, 0.3363], ["H", 0.0, 0.8333, 0.3363], ["H", 1.0, 0.3333, 0.3363], ["Ga", 0.9926, 0.4909, 0.9998], ["Ga", 0.1652, 0.8313, 0.9989], ["Ga", 0.9954, 0.9978, 0.0002], ["Ga", 0.1646, 0.3311, 0.0013], ["Ga", 0.332, 0.6651, 0.9984], ["Ga", 0.3336, 0.1732, 0.0002], ["Ga", 0.4994, 0.4987, 0.0009], ["Ga", 0.6603, 0.8266, 0.0004], ["Ga", 0.4951, 0.998, 0.0013], ["Ga", 0.6645, 0.3316, 0.0018], ["Ga", 0.8343, 0.663, 0.9992], ["Ga", 0.8279, 0.1603, 0.0022], ["N", 0.1628, 0.6606, 0.0122], ["N", 0.3311, 0.0025, 0.013], ["N", 0.1617, 0.1637, 0.0138], ["N", 0.3317, 0.5005, 0.0135], ["N", 0.4966, 0.8315, 0.0133], ["N", 0.5013, 0.3362, 0.0149], ["N", 0.6676, 0.6651, 0.013], ["N", 0.826, 0.993, 0.0141], ["N", 0.6629, 0.1618, 0.0145], ["N", 0.832, 0.4969, 0.0141], ["N", 0.0002, 0.8327, 0.0126], ["N", 0.9963, 0.3253, 0.0143], ["Ga", 0.1663, 0.6656, 0.0537], ["Ga", 0.3327, 0.0006, 0.0543], ["Ga", 0.1659, 0.1662, 0.0546], ["Ga", 0.3332, 0.5006, 0.0545], ["Ga", 0.4996, 0.8329, 0.0545], ["Ga", 0.5002, 0.3339, 0.0551], ["Ga", 0.6673, 0.6663, 0.0543], ["Ga", 0.8325, 0.9989, 0.0549], ["Ga", 0.6661, 0.1661, 0.0552], ["Ga", 0.8335, 0.5, 0.0546], ["Ga", 0.0003, 0.8333, 0.0539], ["Ga", 0.9999, 0.3326, 0.055], ["N", 0.0, 0.5, 0.068], ["N", 0.1667, 0.8333, 0.068], ["N", 0.0, 0.0, 0.068], ["N", 0.1667, 0.3333, 0.068], ["N", 0.3333, 0.6667, 0.068], ["N", 0.3333, 0.1667, 0.068], ["N", 0.5, 0.5, 0.068], ["N", 0.6667, 0.8333, 0.068], ["N", 0.5, 0.0, 0.068], ["N", 0.6667, 0.3333, 0.068], ["N", 0.8333, 0.6667, 0.068], ["N", 0.8333, 0.1667, 0.068], ["Ga", 0.0, 0.5, 0.1091], ["Ga", 0.1667, 0.8333, 0.1091], ["Ga", 0.0, 0.0, 0.1091], ["Ga", 0.1667, 0.3333, 0.1091], ["Ga", 0.3333, 0.6667, 0.1091], ["Ga", 0.3333, 0.1667, 0.1091], ["Ga", 0.5, 0.5, 0.1091], ["Ga", 0.6667, 0.8333, 0.1091], ["Ga", 0.5, 0.0, 0.1091], ["Ga", 0.6667, 0.3333, 0.1091], ["Ga", 0.8333, 0.6667, 0.1091], ["Ga", 0.8333, 0.1667, 0.1091], ["N", 0.1667, 0.6667, 0.1226], ["N", 0.3333, 1.0, 0.1226], ["N", 0.1667, 0.1667, 0.1226], ["N", 0.3333, 0.5, 0.1226], ["N", 0.5, 0.8333, 0.1226], ["N", 0.5, 0.3333, 0.1226], ["N", 0.6667, 0.6667, 0.1226], ["N", 0.8333, 1.0, 0.1226], ["N", 0.6667, 0.1667, 0.1226], ["N", 0.8333, 0.5, 0.1226], ["N", 0.0, 0.8333, 0.1226], ["N", 1.0, 0.3333, 0.1226], ["Ga", 0.1667, 0.6667, 0.1637], ["Ga", 0.3333, 1.0, 0.1637], ["Ga", 0.1667, 0.1667, 0.1637], ["Ga", 0.3333, 0.5, 0.1637], ["Ga", 0.5, 0.8333, 0.1637], ["Ga", 0.5, 0.3333, 0.1637], ["Ga", 0.6667, 0.6667, 0.1637], ["Ga", 0.8333, 1.0, 0.1637], ["Ga", 0.6667, 0.1667, 0.1637], ["Ga", 0.8333, 0.5, 0.1637], ["Ga", 0.0, 0.8333, 0.1637], ["Ga", 1.0, 0.3333, 0.1637], ["N", 0.0, 0.5, 0.1771], ["N", 0.1667, 0.8333, 0.1771], ["N", 0.0, 0.0, 0.1771], ["N", 0.1667, 0.3333, 0.1771], ["N", 0.3333, 0.6667, 0.1771], ["N", 0.3333, 0.1667, 0.1771], ["N", 0.5, 0.5, 0.1771], ["N", 0.6667, 0.8333, 0.1771], ["N", 0.5, 0.0, 0.1771], ["N", 0.6667, 0.3333, 0.1771], ["N", 0.8333, 0.6667, 0.1771], ["N", 0.8333, 0.1667, 0.1771], ["Ga", 0.0, 0.5, 0.2182], ["Ga", 0.1667, 0.8333, 0.2182], ["Ga", 0.0, 0.0, 0.2182], ["Ga", 0.1667, 0.3333, 0.2182], ["Ga", 0.3333, 0.6667, 0.2182], ["Ga", 0.3333, 0.1667, 0.2182], ["Ga", 0.5, 0.5, 0.2182], ["Ga", 0.6667, 0.8333, 0.2182], ["Ga", 0.5, 0.0, 0.2182], ["Ga", 0.6667, 0.3333, 0.2182], ["Ga", 0.8333, 0.6667, 0.2182], ["Ga", 0.8333, 0.1667, 0.2182], ["N", 0.1667, 0.6667, 0.2317], ["N", 0.3333, 1.0, 0.2317], ["N", 0.1667, 0.1667, 0.2317], ["N", 0.3333, 0.5, 0.2317], ["N", 0.5, 0.8333, 0.2317], ["N", 0.5, 0.3333, 0.2317], ["N", 0.6667, 0.6667, 0.2317], ["N", 0.8333, 1.0, 0.2317], ["N", 0.6667, 0.1667, 0.2317], ["N", 0.8333, 0.5, 0.2317], ["N", 0.0, 0.8333, 0.2317], ["N", 1.0, 0.3333, 0.2317], ["H", 0.3333, 1.0, 0.2531], ["H", 0.1667, 0.1667, 0.2531], ["H", 0.3333, 0.5, 0.2531], ["H", 0.5, 0.8333, 0.2531], ["H", 0.6667, 0.6667, 0.2531], ["H", 0.6667, 0.1667, 0.2531], ["H", 0.8333, 0.5, 0.2531], ["H", 0.0, 0.8333, 0.2531], ["H", 1.0, 0.3333, 0.2531], ["Ge", 0.0489, 0.3871, 0.9408], ["O", 0.0578, 0.7201, 0.6723], ["O", 0.0825, 0.9782, 0.6637], ["O", 0.3336, 0.2861, 0.8579], ["O", 0.135, 0.528, 0.9188], ["O", 0.5303, 0.0102, 0.8735], ["Ge", 0.299, 0.4521, 0.7869], ["Ge", 0.115, 0.0143, 0.7208], ["O", 0.6848, 0.1988, 0.914], ["Ge", 0.9776, 0.192, 0.8867], ["Ge", 0.0426, 0.8209, 0.6458], ["O", 0.8383, 0.3843, 0.7961], ["O", 0.8039, 0.9496, 0.9109], ["O", 0.0374, 0.1165, 0.6215], ["O", 0.689, 0.3024, 0.8629], ["O", 0.718, 0.1606, 0.6873], ["O", 0.4555, 0.2439, 0.742], ["Ge", 0.3432, 0.2166, 0.8895], ["Ge", 0.399, 0.2481, 0.7765], ["O", 0.7661, 0.1017, 0.9627], ["Ge", 0.6458, 0.1574, 0.9483], ["O", 0.3849, 0.8929, 0.7987], ["Ge", 0.914, 0.9012, 0.8909], ["Ge", 0.7922, 0.267, 0.768], ["Ge", 0.4088, 0.2785, 0.709], ["O", 0.7957, 0.3503, 0.7363], ["O", 0.9635, 0.0071, 0.9626], ["Ge", 0.2352, 0.4508, 0.6575], ["O", 0.3697, 0.5021, 0.9197], ["O", 0.6592, 0.8161, 0.9596], ["O", 0.9506, 0.8754, 0.7109], ["Al", 0.2556, 0.3818, 0.8495], ["O", 0.5932, 0.5762, 0.86], ["O", 0.9972, 0.3039, 0.711], ["O", 0.8596, 0.6436, 0.9626], ["Ge", 0.4998, 0.3274, 0.6428], ["O", 0.6335, 0.7839, 0.6266], ["Ge", 0.3267, 0.3513, 0.9439], ["O", 0.7418, 0.9508, 0.7254], ["O", 0.2524, 0.8079, 0.8536], ["O", 0.674, 0.708, 0.6909], ["O", 0.467, 0.184, 0.8012], ["O", 0.4955, 0.4713, 0.6292], ["O", 0.9568, 0.7985, 0.9122], ["O", 0.0392, 0.0732, 0.8825], ["O", 0.7447, 0.1071, 0.6271], ["O", 0.3995, 0.6327, 0.7939], ["Ge", 0.0504, 0.2718, 0.7434], ["Ge", 0.1585, 0.1394, 0.6471], ["Ge", 0.5349, 0.6539, 0.934], ["O", 0.4884, 0.9973, 0.9596], ["O", 0.1478, 0.5193, 0.6755], ["O", 0.98, 0.5239, 0.6275], ["Ge", 0.5302, 0.0661, 0.798], ["O", 0.5584, 0.8019, 0.8419], ["Al", 0.7548, 0.6629, 0.843], ["O", 0.2421, 0.238, 0.9155], ["O", 0.1996, 0.3778, 0.8163], ["O", 0.6237, 0.1208, 0.7663], ["O", 0.9492, 0.4157, 0.9644], ["O", 0.4392, 0.4193, 0.7829], ["O", 0.3257, 0.1859, 0.6295], ["O", 0.8819, 0.7402, 0.6284], ["O", 0.4816, 0.5143, 0.9623], ["Ge", 0.2261, 0.8097, 0.8174], ["O", 0.4128, 0.5998, 0.6693], ["O", 0.1611, 0.9402, 0.7488], ["Ge", 0.9266, 0.5617, 0.8042], ["O", 0.1946, 0.8334, 0.9613], ["O", 0.6997, 0.703, 0.8089], ["O", 0.8146, 0.4957, 0.9096], ["O", 0.3424, 0.5615, 0.8648], ["Al", 0.681, 0.1403, 0.8569], ["O", 0.6238, 0.8798, 0.7813], ["Ge", 0.561, 0.7507, 0.8076], ["O", 0.3406, 0.7105, 0.6267], ["Ge", 0.8136, 0.7434, 0.7782], ["O", 0.5276, 0.7502, 0.9033], ["O", 0.136, 0.8998, 0.8111], ["O", 0.0876, 0.1417, 0.7358], ["Ge", 0.8124, 0.9767, 0.9464], ["O", 0.1104, 0.6357, 0.8069], ["O", 0.8415, 0.9969, 0.671], ["Ge", 0.3568, 0.9309, 0.8792], ["O", 0.9608, 0.2278, 0.9227], ["O", 0.2887, 0.0392, 0.8871], ["O", 0.8682, 0.4449, 0.6821], ["O", 0.6566, 0.0971, 0.8217], ["O", 0.6433, 0.2933, 0.9646], ["O", 0.6932, 0.7057, 0.7515], ["Ge", 0.1141, 0.9796, 0.7816], ["O", 0.5088, 0.3148, 0.9063], ["Ge", 0.8442, 0.311, 0.7043], ["Ge", 0.3318, 0.8314, 0.9449], ["O", 0.5487, 0.9035, 0.6672], ["O", 0.2164, 0.2892, 0.6691], ["O", 0.2184, 0.1603, 0.7845], ["O", 0.934, 0.9217, 0.7811], ["O", 0.4121, 0.4393, 0.7142], ["O", 0.1277, 0.3521, 0.8763], ["O", 0.8349, 0.8204, 0.8606], ["O", 0.5153, 0.3156, 0.6792], ["Ge", 0.0168, 0.5514, 0.6626], ["O", 0.1861, 0.4208, 0.6234], ["O", 0.1868, 0.8832, 0.624], ["O", 0.3195, 0.8214, 0.9092], ["O", 0.669, 0.6329, 0.9198], ["O", 0.8391, 0.1528, 0.8662], ["O", 0.8923, 0.6435, 0.7755], ["Ge", 0.8054, 0.883, 0.699], ["O", 0.3423, 0.2306, 0.9647], ["O", 0.1994, 0.4207, 0.7564], ["O", 0.858, 0.5953, 0.8336], ["O", 0.4713, 0.7095, 0.728], ["O", 0.6196, 0.2942, 0.6269], ["O", 0.9154, 0.2113, 0.7678], ["Al", 0.2444, 0.5079, 0.8962], ["Ge", 0.5264, 0.682, 0.8696], ["Ge", 0.6733, 0.3402, 0.8967], ["O", 0.3677, 0.7044, 0.9595], ["Ge", 0.5012, 0.6109, 0.7028], ["O", 0.1762, 0.3593, 0.9615], ["Ge", 0.6238, 0.8196, 0.7474], ["Ge", 0.8263, 0.6399, 0.9273], ["O", 0.2643, 0.1152, 0.7], ["Ge", 0.7195, 0.0495, 0.6615], ["Ge", 0.4906, 0.7586, 0.6453]]}, "definitions": "The barrier for holes is the channel's valence edge less the insulator's, and that for electrons is the insulator's conduction edge less the channel's. By our own rule, the glass's valence edge passes over one filled level for every 20 anions, which in oxides usually puts it 0.2 to 0.7 eV under the highest, and with nitrogen can put it further. Its conduction edge passes over up to as many empty levels that are spread over fewer than ten atoms.", "run_times": ["r²SCAN and HSE06 on the channel's crystal (4 atoms): 11 s on 16 vCPUs (Intel Xeon).", "melt, quench and vibrations of the glass with PET-MAD, 6 runs (115 atoms): 907 to 3,920 s each on 4 vCPUs (AMD EPYC, Intel Xeon).", "r²SCAN relaxation of the glass in the DFT code, 6 runs (115 atoms): 128 to 476 s each on 16 vCPUs (AMD EPYC, Intel Xeon).", "levels of the glass in the DFT code, once with HSE06 and twice with dielectric-dependent PBE0, 6 runs (115 atoms): 392 to 1,211 s each on 16 vCPUs (AMD EPYC).", "melt and quench of the insulator on the channel with PET-MAD, 10 runs (295 atoms): 743 to 2,589 s each on 16 vCPUs (AMD EPYC, Intel Xeon).", "r²SCAN relaxation of the stack in the DFT code, 10 runs (385 atoms): 401 to 747 s each on 16 vCPUs (AMD EPYC)."]}